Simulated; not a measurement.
{"formula": "CsZn2ScBr8", "space_group": "R-3", "property": "electric field gradients and quadrupole couplings", "method": {"name": "r²SCAN+rVV10", "program": "dft", "known_error": "In our tests on 74 crystals, 83 quadrupole couplings of various elements lay typically 10% from the measured ones, and within 25% four times in five, though small ones can be far off."}, "notes": ["The gradients are for atoms at rest. Vzz is the tensor's principal value of largest size. A coupling is the size of eQVzz/h, for the isotope's tabulated quadrupole moment Q (Stone, IAEA, INDC(NDS)-0833, 2021). A site's number counts its element's sites in the structure's order.", "The remaining notes are on the crystal's structure and ground state.", "The gap of a halide in r²SCAN+rVV10 is typically 25 to 35% too narrow, by our tests."], "caution": "The crystal's structure or ground state is in some doubt; see the notes after the results.", "structure": {"cell": {"a": 6.629, "c": 28.671}, "sites": [["Cs", "3a", 0, 0, 0], ["Zn", "6c", 0, 0, 0.2482], ["Sc", "3b", 0, 0, 0.5], ["Br", "6c", 0, 0, 0.3293], ["Br", "18f", -0.0006, 0.3477, 0.22]], "relaxed_in": "r²SCAN+rVV10", "starting_structure": "a calculated one from the Alexandria database"}, "values": {"sites": {"Cs": {"Vzz_1e21_V_per_m2": 5.13, "asymmetry": 0.0, "isotope": "133Cs", "quadrupole_coupling_size_MHz": 0.426, "highest_NQR_line_MHz": 0.091}, "Zn": {"Vzz_1e21_V_per_m2": -3.99, "asymmetry": 0.0, "isotope": "67Zn", "quadrupole_coupling_size_MHz": 11.8, "highest_NQR_line_MHz": 3.53}, "Sc": {"Vzz_1e21_V_per_m2": -0.168, "asymmetry": 0.0, "isotope": "45Sc", "quadrupole_coupling_size_MHz": 0.893, "highest_NQR_line_MHz": 0.191}, "Br1": {"Vzz_1e21_V_per_m2": 29.6, "asymmetry": 0.0, "Vzz_axis": "along c (towards a neighbouring Zn)", "isotope": "79Br", "quadrupole_coupling_size_MHz": 221, "highest_NQR_line_MHz": 111}, "Br2": {"Vzz_1e21_V_per_m2": 22.3, "asymmetry": 0.72, "Vzz_axis": "at 18° to its shortest bond (to Zn)", "isotope": "79Br", "quadrupole_coupling_size_MHz": 166, "highest_NQR_line_MHz": 90.2}}}, "ground_state": {"method": "r²SCAN+rVV10", "program": "dft", "energy_above_hull_meV_per_atom": 39, "magnetic_order": "none"}, "notes_on_the_results": {"notes": ["By Löwdin's projections, Br1's p orbital along the axis of Vzz holds 1.73 electrons, and the two across it 1.90 each on average; Br2's p orbital along the axis of Vzz holds 1.74 electrons, and the two across it 1.88 each on average. These counts move charge from anions to cations, so they compare only between sites with like neighbours, and to about 0.03 electron. In our tests an imbalance of under 0.2 electron followed the gradient poorly.", "The remaining notes are on the crystal's structure and ground state.", "The crystal's relaxation moved far from the starting structure."]}, "run_times": {"this_property": ["r²SCAN+rVV10 single point with electric field gradients (12 atoms, 108 k-points): 45 s on 4 vCPUs (Intel Xeon).", "r²SCAN+rVV10 single point (12 atoms, 108 k-points): 40 s on 4 vCPUs (Intel Xeon).", "Together these used 5.7 vCPU-minutes."]}}